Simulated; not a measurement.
{"title": "Selective deposition: binding and first reactions of BuCHCH₂ [1-hexene] on amorphous SiO₂ with 4.1 OH per nm²", "notation": "A star marks what is bound to the surface. ·H marks a molecule or ligand that has taken up a hydrogen.", "series": [{"series": "Selective deposition: BuCHCH₂ [1-hexene] on each surface", "what_changes": "the surface"}, {"series": "Selective deposition: each inhibitor on amorphous SiO₂ with 4.1 OH per nm²", "what_changes": "the inhibitor"}], "method": {"slab": "The slab was cut from a glass that the learned potential PET-MAD-S 1.6 quenched from the melt, and that r²SCAN+rVV10 relaxed to zero stress. Its lower part is held, and the cut bonds there are capped with H or OH. That potential chose which silanols to condense, and annealed the top, and r²SCAN+rVV10 then chose among several forms. For this record DFT relaxed all but the 34 held atoms of the slab's 101 (Si₂₉H₁₂O₆₀), in a periodic cell of 12.05 by 12.04 Å at 91° (1.45 nm²) that is 32.5 Å high.", "dft": "Plane-wave PAW DFT, with a cutoff of 540 eV (around which the plane waves fade out), the Γ point alone, Gaussian smearing of 0.01 eV and a dipole correction. Each gas is one molecule in a box, at the same cutoff. Structures were converged on r²SCAN+rVV10's own forces, to 0.03 eV/Å unless a doubt says otherwise, by our optimiser, in which a learned potential only chooses the next point. Each energy is then a single point with a search for lower electronic states, magnetic ones included. The values in HSE06-D3(BJ), optB88-vdW, rev-vdW-DF2 and ωB97M-V are such single points on r²SCAN+rVV10's structures, and not those methods' own minima or saddles.", "search_for_poses": "Poses of the whole molecule were proposed by the learned potential PET-MAD-S 1.6.0 and another learned potential, from 240 starts and by brief heating. DFT relaxed 6 of the lowest. The bound state is the lowest that stayed whole, of those and of the reactions' own starts, and a lower one may exist.", "search_for_reactions": "The sorts of reaction were chosen by rule, from the molecule's groups and the face's sites. Each was searched with the potential PET-MAD (PET-MAD-S 1.6, learned from r²SCAN without spin), with D3(BJ) added, from many docked starts at a few sites of each kind and from the lowest poses, by climbing from half-made bonds and by driving them. A second search with a learned potential proposed further paths. DFT followed the likeliest paths of the likeliest sorts, going by their tops and by how firmly their products are held. A product is its own path's, and a lower one may lie at another site. No barrier was searched for between the gas, the bound state and a path's own start. A lower path, or another reaction altogether, may exist.", "warnings": "The optimiser's points go through the program's interface for dynamics, which can warn of a trajectory's energy whenever the search jumps to an unrelated structure. A real change of electronic state at a given structure shows against its single point, and is then listed as a doubt.", "states": "All of these are r²SCAN+rVV10's, unless a key names another method. An atom's number is its place in the cell, and a bonded neighbour is any atom within about 1.3 times the sum of the covalent radii, which at a saddle can be a mere contact. An imaginary wavenumber is from DFT's curvature along a direction that the optimiser's model gave, so its size is a lower limit. A slab's gap and edges are those of the whole thin slab at its k-points, surface states and underside included, so they aren't the material's own. Where a molecule has no bound empty level, its LUMO is a state of its box. The dipole is the whole cell's, and is positive where its positive end is on top. Lists of vibrations hold the other atoms still, and so can give a smaller imaginary one. Positions are those of the molecule and the atoms that hold it, with the vacuum along +z."}, "known_errors": ["This method's transition states missed our check against measurements: r²SCAN+rVV10 put 18 of 19, mostly of small molecules on silicon and metals, lower against the gas than experiments do, and was off by 0.38 eV on average (76% of their mean size, or 3.7 decades in a rate at 250 °C), and rev-vdW-DF2 by 0.30 eV (59%). A second check judged r²SCAN+rVV10's mean errors by pass marks that we fixed beforehand. Its measurements are mostly of small molecules, and its desorptions mostly of weakly bound ones, near 200 K. The 55 free-energy barriers to desorption from metals were 22% off, mostly too high, which passes, but is no better than guessing one value for all (rev-vdW-DF2 was 30% off, mostly too low, and misses). Without Au and Ag r²SCAN+rVV10's error is 32%, which would miss. The 31 on bare oxides and graphite were 18% off, which passes (rev-vdW-DF2 was 29% off, and misses). The 20 prefactors of desorption were 1.5 decades off, mostly too high, which only just passes, but is no better than guessing one value for all. The 16 free-energy barriers to a first reaction on metals were 26% off, mostly too low, which misses (rev-vdW-DF2 was 26% off, mostly too low, and misses). The 14 free-energy barriers to a layer's decomposition on metals were 51% off, mostly too high, which misses, and is no better than guessing one value for all (rev-vdW-DF2 was 50% off, and misses). The worst was four times too high, in a perfect layer that left its fragments no free site, and 3 more layers gave no value. The 10 chances that a precursor reacts at a collision were 4.2 decades off, too high in 8, which misses, and is no better than guessing one value for all (rev-vdW-DF2 was 4.0 decades off, too high in 8, and misses). About half of those references are our estimates from the dose that saturates a face, whereas the calculation is for its best site. The 12 chances that H₂ or CH₄ reacts at a collision with a metal were 1.6 decades off, too high in 12, which passes (rev-vdW-DF2 was 1.0 decades off, too high in 10, and passes). The 43 full layers' densities were 27% off, which misses. On metals the outcome was right for 42 of 43 molecules that react on heating, and 18 of 27 that leave whole, which misses. Another 5 of its slowest cases hadn't ended. No rate was checked for a precursor of Mo, Ru or Hf, on a native oxide, or for any precursor on a layer.", "In r²SCAN+rVV10, 39 bound states moved by 0.02 eV on average (1% of the binding), and by 0.2 eV at most. The tops of 34 fastest reactions moved by 0.11 eV (11% of the barrier): four were lower by 0.1 to 0.5 eV, and three were higher, the worst by 0.8 and 1.2 eV. Once a slower reaction's top fell by 0.5 eV, which made it the fastest. Both searches share their potentials and their rules for sites, so they can miss the same path.", "Outside the rates, energies are electronic ones, extrapolated to no smearing, with no zero-point, thermal or entropy terms and no spin–orbit coupling. They hold for this slab and coverage, and the slab's size wasn't varied for this case.", "The face is one ideal slab, without steps, defects or impurities other than any that its description names, and it carries one such molecule in each cell.", "These are calculated steps on ideal slabs, and no forecast of whether or where a film grows, even where the methods agree. A rule that we built on such steps called 22 of 50 published cases of selective deposition rightly (44%), where always saying “no selectivity” gets 25.", "The SiO₂ slab isn't in its lowest form. The values here count from the slab as it was prepared, unless they say otherwise."], "doubts": ["This is one patch of 1.5 nm² of one glass, whose sites differ from each other and from other patches'. It has strained small rings, and hollows about 5 Å deep."], "binding": {"value": {"quantity": "adsorption energy, which is negative where it binds. With its sign turned it's the barrier to desorption, if none lies in the way of adsorption", "eV": {"r²SCAN+rVV10": -0.8, "HSE06-D3(BJ)": -0.82, "optB88-vdW": -0.98, "rev-vdW-DF2": -0.67, "ωB97M-V": -0.85}, "agreement": "The slab's 5 methods with dispersion agree on the sign, and span 0.31 eV, or 39% of r²SCAN+rVV10's value."}, "relaxed_poses_above_the_lowest_in_r²SCAN+rVV10_eV": "0.00, 0.01, 0.01, 0.08, 0.10, 0.11. These are the relaxations' own energies, before any search for a lower magnetic state.", "held_by": "no bond or hydrogen bond, going by distances", "shortest_distances_Å": {"its C to the face's H": 2.1}, "states": {"the surface alone": {"bonded_neighbours_Å": {"H95": "O94 0.97"}, "bader_charges_e": {"H95": 0.65}, "gap_eV": {"r²SCAN+rVV10": 6.22, "HSE06-D3(BJ)": 7.34}, "band_edges_from_the_vacuum_eV": {"r²SCAN+rVV10": {"highest_filled": -8.15, "lowest_empty": -1.93}, "HSE06-D3(BJ)": {"highest_filled": -9.09, "lowest_empty": -1.75}}, "dipole_e_Å": -0.49}, "the free molecule": {"bonded_neighbours_Å": {"C102": "H108 1.08, H109 1.08, C103 1.33", "C103": "H110 1.09, C102 1.33, C104 1.49"}, "bader_charges_e": {"C102": -0.05, "C103": -0.03}, "homo_lumo_gap_eV": {"r²SCAN+rVV10": 5.89, "HSE06-D3(BJ)": 6.5}}, "the bound molecule": {"bonded_neighbours_Å": {"H95": "O94 0.98", "C102": "H108 1.08, H109 1.09, C103 1.33", "C103": "H110 1.09, C102 1.33, C104 1.49"}, "bader_charges_e": {"H95": 0.62, "C102": -0.08, "C103": -0.05, "sum over the atoms from the gas": 0.07}, "gap_eV": {"r²SCAN+rVV10": 5.34, "HSE06-D3(BJ)": 6.09}, "dipole_e_Å": -0.32}}, "vibrations": {"method": "r²SCAN+rVV10, harmonic, with imaginary wavenumbers written as negative", "moving_atoms": "C6H12", "zero_point_energy_less_the_reactants_eV": 0.04, "wavenumbers_per_cm": [3205, 3115, 3108, 3104, 3099, 3059, 3036, 3025, 3006, 2994, 2975, 2952, 1678, 1499, 1493, 1484, 1477, 1461, 1446, 1404, 1375, 1334, 1333, 1320, 1300, 1264, 1246, 1196, 1124, 1071, 1064, 1047, 1030, 973, 940, 922, 903, 806, 741, 667, 469, 377, 357, 262, 216, 170, 153, 118, 104, 93, 68, 60, 47, 29]}, "positions_Å": "O94 7.44 5.52 15.64; H95 6.65 6.09 15.63; C102 5.16 7.55 15.84; C103 4.49 6.54 15.27; C104 3.55 5.61 15.96; C105 3.81 4.14 15.65; C106 2.64 3.24 16.07; C107 2.96 1.76 15.92; H108 5.80 8.21 15.27; H109 5.05 7.76 16.90; H110 4.61 6.37 14.20; H111 3.56 5.79 17.04; H112 2.54 5.86 15.61; H113 4.72 3.81 16.16; H114 3.99 4.01 14.58; H115 1.77 3.48 15.44; H116 2.36 3.46 17.11; H117 3.26 1.54 14.89; H118 3.79 1.47 16.56; H119 2.10 1.14 16.16"}, "reactions": [{"sort": "addition of the face's O–H across its C=C bond", "equation": "O–H* + BuCHCH₂ → O–(BuCHCH₂·H)*", "outcome": "DFT joined no sound path from the reactants to the product. A proposed top converged to a saddle, which wasn't followed down, and is given as an approximate top. The products, and any doubts or notes on a saddle, are those of another path, which began past a higher top. The product has a lower form, which a learned potential found and DFT relaxed, and the way to it wasn't calculated. The reaction energy is that form's.", "doubts": ["Some of these results are doubtful; see the notes after them."], "values": [{"quantity": "barrier, from the bound molecule to the approximate top", "eV": {"r²SCAN+rVV10": 1.53, "HSE06-D3(BJ)": 1.65, "optB88-vdW": 1.48, "rev-vdW-DF2": 1.38, "ωB97M-V": 1.81}, "agreement": "The slab's 5 methods with dispersion span 0.43 eV, or 28% of r²SCAN+rVV10's value."}, {"quantity": "energy of the approximate top, from the reactants apart", "eV": {"r²SCAN+rVV10": 0.73, "HSE06-D3(BJ)": 0.83, "optB88-vdW": 0.51, "rev-vdW-DF2": 0.7, "ωB97M-V": 0.96}, "agreement": "The slab's 5 methods with dispersion agree on the sign, and span 0.45 eV, or 62% of r²SCAN+rVV10's value."}, {"quantity": "reaction energy with all the products on the surface, from the reactants apart", "eV": {"r²SCAN+rVV10": -1.18, "HSE06-D3(BJ)": -1.22, "optB88-vdW": -1.33, "rev-vdW-DF2": -1.09, "ωB97M-V": -1.2}, "agreement": "The slab's 5 methods with dispersion agree on the sign, and span 0.24 eV, or 20% of r²SCAN+rVV10's value."}], "states": [{"state": "the approximate top", "lengths_Å": {"H99–C102": 1.15, "C103–O98": 2.65, "O98–H99": 1.75}, "bonded_neighbours_Å": {"O98": "Si74 1.57", "H99": "C102 1.15", "C102": "H109 1.09, H108 1.09, H99 1.15, C103 1.42", "C103": "H110 1.09, C102 1.42, C104 1.45"}, "bader_charges_e": {"O98": -1.53, "H99": 0.28, "C102": -0.07, "C103": 0.04}, "gap_eV": {"r²SCAN+rVV10": 2.93, "HSE06-D3(BJ)": 4.05}, "dipole_e_Å": 0.15}, {"state": "the settled product", "bonded_neighbours_Å": {"O94": "H97 0.97, Si72 1.61", "H95": "C102 1.09", "O96": "C103 1.46, Si72 1.63", "H97": "O94 0.97", "C102": "H108 1.09, H109 1.09, H95 1.09, C103 1.52", "C103": "H110 1.10, O96 1.46, C102 1.52, C104 1.52"}, "bader_charges_e": {"O94": -1.49, "H95": 0.0, "O96": -1.41, "H97": 0.65, "C102": 0.03, "C103": 0.49}, "gap_eV": {"r²SCAN+rVV10": 5.77, "HSE06-D3(BJ)": 6.76}, "dipole_e_Å": -0.23}], "vibrations_at_its_top": {"method": "r²SCAN+rVV10, harmonic, with imaginary wavenumbers written as negative", "moving_atoms": "C6H13O", "zero_point_energy_less_the_reactants_eV": -0.06, "wavenumbers_per_cm": [3183, 3138, 3114, 3092, 3091, 3090, 3070, 3059, 3030, 3011, 2951, 2938, 2350, 1515, 1485, 1479, 1471, 1454, 1448, 1412, 1397, 1362, 1356, 1350, 1325, 1281, 1271, 1258, 1204, 1169, 1117, 1091, 1071, 1042, 989, 972, 911, 873, 855, 835, 773, 762, 571, 475, 452, 410, 394, 341, 299, 261, 227, 191, 149, 118, 72, 56, 55, 41, 13, -429]}, "positions_Å": {"the approximate top": "Si74 7.44 1.88 14.87; O98 7.46 2.88 16.08; H99 6.33 2.49 17.37; C102 5.22 2.54 17.67; C103 4.95 3.50 16.66; C104 5.02 4.94 16.83; C105 3.92 5.73 16.09; C106 2.55 5.45 16.68; C107 2.09 4.02 16.44; H108 4.85 1.54 17.48; H109 5.14 2.89 18.69; H110 4.79 3.13 15.64; H111 5.09 5.22 17.88; H112 5.97 5.22 16.35; H113 3.94 5.47 15.02; H114 4.18 6.78 16.16; H115 1.82 6.14 16.24; H116 2.56 5.66 17.75; H117 2.02 3.80 15.37; H118 2.78 3.29 16.89; H119 1.11 3.84 16.89", "the settled product": "Si74 7.41 1.96 14.84; H95 7.12 6.67 18.23; O96 7.34 5.75 15.70; O98 7.51 2.97 16.08; H99 7.43 3.93 15.94; C102 6.66 7.29 17.46; C103 6.18 6.41 16.31; C104 5.22 5.33 16.78; C105 4.53 4.55 15.67; C106 3.82 3.31 16.23; C107 3.07 2.54 15.16; H108 7.38 8.03 17.12; H109 5.80 7.81 17.89; H110 5.70 7.02 15.53; H111 5.78 4.65 17.43; H112 4.47 5.81 17.41; H113 5.25 4.25 14.91; H114 3.80 5.19 15.17; H115 3.13 3.62 17.02; H116 4.57 2.67 16.70; H117 2.63 1.62 15.56; H118 2.26 3.14 14.74; H119 3.73 2.25 14.34"}, "notes_on_the_results": {"doubts": ["Its saddle is DFT's version of a proposed path's top, and wasn't joined to the reactants and the product, so a higher one may lie on the way."]}}], "rates": {"about": "Rates are by transition-state theory, from each named method's energies on r²SCAN+rVV10's structures, with a value for each temperature. The spread is the range of the methods' logarithms. rev-vdW-DF2 and optB88-vdW are close kin, so their agreement shows little. Gases are ideal, with their translation, rigid rotation, symmetry number and spin. Calculated vibrations are r²SCAN+rVV10's harmonic ones, of the whole molecule and of the surface's light atoms that it engages. A small imaginary one counts as real, and any under 50 cm⁻¹ is raised to that. Every site is taken to cover 0.2 nm², to match the calculated one, to ignore its neighbours and to trap each molecule that strikes it while it's empty. Desorption follows from that by detailed balance. “At once” marks a constant over kT/h, about 10¹³ s⁻¹, where this theory fails and no spread is given. A reaction's rate is how fast an unreacted site is converted for good, if that were its only reaction. A product can fall back until its by-product leaves, or until a further step uses it up, which is assumed to take a second. Only the time that a site spends unreacted is counted, so a rate can exceed that step's. The rate includes the wait for a molecule, so it can't exceed the collisions, and methods that all reach that limit may still differ on the barrier. Tunnelling, other conformers and a weakly bound molecule's free gliding are left out, so the spread isn't the whole error. These are single steps on an ideal face, and not rates of growth.", "celsius": [150, 250, 350, 450], "gas_pressure_Pa": 10, "log10_collisions_with_a_site_per_second": [4.4, 4.4, 4.4, 4.3], "the_whole_molecule": {"vibrations": "calculated", "entropy_of_adsorption_J_per_mol_K_at_250_C_and_1_bar": -176, "desorption": {"log10_prefactor_per_second_at_250_C": 17.4, "arrhenius_activation_energy_eV_at_250_C": {"r²SCAN+rVV10": 0.68, "rev-vdW-DF2": 0.56, "optB88-vdW": 0.86, "HSE06-D3(BJ)": 0.71, "ωB97M-V": 0.74}, "log10_rate_constant_per_second": {"r²SCAN+rVV10": [9.2, 10.8, 11.8, 12.5], "rev-vdW-DF2": [10.7, 12.0, 12.8, "at once"], "optB88-vdW": [7.1, 9.0, 10.4, 11.3], "HSE06-D3(BJ)": [8.9, 10.5, 11.6, 12.4], "ωB97M-V": [8.5, 10.2, 11.4, 12.1], "spread": [3.6, 3.0, 2.4, null]}}, "log10_share_of_sites_taken_if_it_did_not_react": {"r²SCAN+rVV10": [-4.7, -6.4, -7.4, -8.2], "rev-vdW-DF2": [-6.2, -7.6, -8.5, -9.1], "optB88-vdW": [-2.6, -4.6, -6.0, -7.0], "HSE06-D3(BJ)": [-4.5, -6.1, -7.3, -8.0], "ωB97M-V": [-4.1, -5.8, -7.0, -7.8], "spread": [3.6, 3.0, 2.5, 2.1]}}, "reactions": [{"equation": "O–H* + BuCHCH₂ → O–(BuCHCH₂·H)*", "note": "An approximate top stands in for its transition state, so its rate is rough. By r²SCAN+rVV10 at 450 °C its product mostly falls back, so its rate rests on the assumed further step, and would be higher if that is quicker.", "vibrations": "calculated", "over_its_transition_state_from_the_bound_molecule": {"log10_prefactor_per_second_at_250_C": 12.6, "arrhenius_activation_energy_eV_at_250_C": {"r²SCAN+rVV10": 1.44, "rev-vdW-DF2": 1.29, "optB88-vdW": 1.4, "HSE06-D3(BJ)": 1.57, "ωB97M-V": 1.73}, "log10_rate_constant_per_second": {"r²SCAN+rVV10": [-4.6, -1.3, 1.0, 2.6], "rev-vdW-DF2": [-2.8, 0.2, 2.2, 3.6], "optB88-vdW": [-4.1, -0.9, 1.3, 2.9], "HSE06-D3(BJ)": [-6.1, -2.5, -0.1, 1.7], "ωB97M-V": [-8.0, -4.0, -1.4, 0.6], "spread": [5.2, 4.2, 3.6, 3.0]}}, "log10_reverse_rate_constant_per_second": {"r²SCAN+rVV10": [-7.5, -3.4, -0.6, 1.5], "rev-vdW-DF2": [-6.1, -2.3, 0.3, 2.3], "optB88-vdW": [-6.6, -2.6, 0.0, 2.0], "HSE06-D3(BJ)": [-9.2, -4.8, -1.7, 0.5], "ωB97M-V": [-10.4, -5.8, -2.6, -0.3], "spread": [4.3, 3.5, 2.9, 2.6]}, "log10_rate_of_first_reaching_its_product_per_site_per_second": {"r²SCAN+rVV10": [-9.3, -7.6, -6.5, -5.6], "rev-vdW-DF2": [-9.0, -7.4, -6.3, -5.5], "optB88-vdW": [-6.7, -5.5, -4.7, -4.1], "HSE06-D3(BJ)": [-10.5, -8.6, -7.3, -6.4], "ωB97M-V": [-12.0, -9.9, -8.4, -7.2], "spread": [5.3, 4.4, 3.7, 3.1]}, "log10_rate_per_site_per_second": {"r²SCAN+rVV10": [-9.3, -7.6, -6.6, -7.1], "rev-vdW-DF2": [-9.0, -7.4, -6.8, -7.7], "optB88-vdW": [-6.7, -5.5, -5.0, -6.1], "HSE06-D3(BJ)": [-10.5, -8.6, -7.3, -6.9], "ωB97M-V": [-12.0, -9.9, -8.4, -7.4], "spread": [5.3, 4.4, 3.4, 1.6]}}]}, "run_times": ["placing of the adsorbate's starts, by geometry alone: 5 s on 4 vCPUs (AMD EPYC).", "relaxations with a learned potential, and not DFT, 2 runs (119 atoms): 1 to 63 s each on one shared H100.", "anneals by molecular dynamics, and relaxations with a learned potential, and not DFT, 2 runs (119 atoms): 37 to 95 s each on one shared H100.", "search for poses with the learned potential PET-MAD-S 1.6.0 and D3 (119 atoms): 2,609 s on 16 vCPUs (AMD EPYC).", "r²SCAN+rVV10 relaxation, with the learned potential PET-MAD choosing the steps, 11 runs (101 to 119 atoms): 36 to 174 s each on 16 vCPUs (AMD EPYC, Intel Xeon).", "r²SCAN+rVV10 single point, with a search for lower electronic states, 10 runs (101 to 119 atoms): 47 to 331 s each on 16 vCPUs (AMD EPYC, Intel Xeon).", "r²SCAN+rVV10 relaxation of a molecule in the DFT code, with the learned potential PET-MAD choosing the steps (18 atoms): 27 s on 8 vCPUs (AMD EPYC).", "r²SCAN+rVV10 single point of a molecule in the DFT code, with a search for lower electronic states (18 atoms): 48 s on 8 vCPUs (AMD EPYC).", "search for the step's paths with the learned potential PET-MAD and D3(BJ) (119 atoms): 3,237 s on 16 vCPUs (Intel Xeon).", "first guesses at the step's saddles with the learned potential PET-MAD and D3(BJ) (119 atoms): 666 s on 16 vCPUs (AMD EPYC).", "searches for saddles and their ends with a learned potential, and not DFT, 3 runs (119 atoms): 43 to 233 s each on one shared H100.", "turning groups about their bonds, with no energies: 4 s on 4 vCPUs (AMD EPYC).", "checks of the proposed structures with the learned potential PET-MAD and D3(BJ) (119 atoms): 194 s on 8 vCPUs (AMD EPYC).", "r²SCAN+rVV10 search for saddles and their ends in the DFT code, with the learned potential PET-MAD choosing the steps (119 atoms): 1,821 s on 32 vCPUs (Intel Xeon).", "rev-vdW-DF2 single point, with a search for lower electronic states, 4 runs (101 to 119 atoms): 30 to 70 s each on 16 vCPUs (AMD EPYC, Intel Xeon).", "optB88-vdW single point, with a search for lower electronic states, 4 runs (101 to 119 atoms): 29 to 129 s each on 16 vCPUs (AMD EPYC, Intel Xeon).", "HSE06-D3(BJ) single point, with a search for lower electronic states, 3 runs (119 atoms): 193 to 423 s each on 16 vCPUs (AMD EPYC, Intel Xeon).", "ωB97M-V single point, with a search for lower electronic states, 3 runs (119 atoms): 447 to 812 s each on 16 vCPUs (AMD EPYC, Intel Xeon).", "rev-vdW-DF2 single point of a molecule in the DFT code, with a search for lower electronic states (18 atoms): 37 s on 8 vCPUs (Intel Xeon).", "optB88-vdW single point of a molecule in the DFT code, with a search for lower electronic states (18 atoms): 38 s on 8 vCPUs (Intel Xeon).", "HSE06-D3(BJ) single point of a molecule in the DFT code, with a search for lower electronic states (18 atoms): 50 s on 8 vCPUs (Intel Xeon).", "ωB97M-V single point of a molecule in the DFT code, with a search for lower electronic states (18 atoms): 172 s on 8 vCPUs (Intel Xeon).", "HSE06-D3(BJ) single point, with a search for lower electronic states (101 atoms): 13 s on one H200.", "ωB97M-V single point, with a search for lower electronic states (101 atoms): 31 s on one H200.", "rev-vdW-DF2 single points on 3 structures in the DFT code, with a search for lower electronic states (119 atoms): 330 s on 16 vCPUs (Intel Xeon).", "optB88-vdW single points on 3 structures in the DFT code, with a search for lower electronic states (119 atoms): 227 s on 16 vCPUs (Intel Xeon).", "HSE06-D3(BJ) single points on 3 structures in the DFT code, with a search for lower electronic states (119 atoms): 1,467 s on 16 vCPUs (Intel Xeon).", "ωB97M-V single points on 3 structures in the DFT code, with a search for lower electronic states (119 atoms): 2,486 s on 16 vCPUs (Intel Xeon).", "r²SCAN+rVV10 force constants by finite differences in the DFT code, 11 runs (101 to 119 atoms): 111 to 2,147 s each on 16 vCPUs (AMD EPYC, Intel Xeon).", "r²SCAN+rVV10 force constants by finite differences in the DFT code (18 atoms): 1,790 s on 8 vCPUs (Intel Xeon).", "single points of a molecule or a capped cluster in HSE06-D3(BJ), ωB97M-V, r²SCAN+rVV10, in a triple-zeta basis, in the DFT code, 5 runs (7 to 25 atoms): 14 to 51 s each on 8 vCPUs (Intel Xeon).", "CCSD(T) of a molecule or a capped cluster in a triple-zeta basis, with MP2 in a quadruple-zeta one, in the DFT code, 2 runs (7 to 18 atoms): 24 to 242 s each on 8 vCPUs (Intel Xeon).", "CCSD(T) of a molecule or a capped cluster in a triple-zeta basis, with MP2 in a quadruple-zeta one, in the DFT code, 3 runs (25 atoms): 152 to 336 s each on 16 vCPUs (AMD EPYC, Intel Xeon).", "r²SCAN+rVV10 search for saddles and their ends in the DFT code, with the learned potential PET-MAD choosing the steps (119 atoms): 901 s on 16 vCPUs (AMD EPYC)."]}